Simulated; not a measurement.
{"formula": "Sc3In3TiS8", "space_group": "R-3m", "property": "band gap", "method": {"name": "HSE06, without phonons or spin–orbit coupling, but for the values that name the coupling", "program": "dft"}, "notes": ["The change that spin–orbit coupling makes to the gap is from HSE06 made self-consistent with it.", "Coordinates of k are in the reciprocal axes of the conventional cell."], "caution": "The crystal's structure or ground state is in some doubt; see the notes after the results.", "structure": {"cell": {"a": 7.357, "c": 22.138}, "sites": [["Sc", "9d", 0.5, 0, 0.5], ["In", "9e", 0.5, 0, 0], ["Ti", "3b", 0, 0, 0.5], ["S", "6c", 0, 0, 0.2313], ["S", "18h", 0.1592, 0.8408, 0.5638]], "relaxed_in": "r²SCAN", "starting_structure": "a calculated one from the Alexandria database"}, "values": {"band_gap_eV": 0.32, "gap_type": "direct", "valence_top_at": "zone-boundary point k = (0, 0, 1.5)", "conduction_bottom_at": "zone-boundary point k = (0, 0, 1.5)", "least_direct_gap_eV": 0.32, "band_gap_with_spin_orbit_eV": 0.32, "least_direct_gap_with_spin_orbit_eV": 0.32}, "ground_state": {"method": "r²SCAN", "program": "dft", "energy_above_hull_meV_per_atom": 56, "band_gap_eV": 0.0, "magnetic_order": "none"}, "notes_on_the_results": {"notes": ["The remaining notes are on the crystal's structure and ground state.", "The ground state's bands, in r²SCAN, touch or overlap only slightly, and that functional can close a real gap."], "on_the_method": {"known_error": "In our tests on 27 semiconductors to which it gave under 1 eV, HSE06 missed the measured gap by 0.2 eV on average."}}, "run_times": {"this_property": ["HSE06 single point with band energies, 8 runs (15 atoms): from 17 s (25 k-points, bands at 3 k-points) to 45 s (4×4×4 k-mesh, bands at 3 k-points) on 16 vCPUs (AMD EPYC), summing to 4.3 min.", "HSE06 single point, 3 runs (15 atoms): from 37 s (25 k-points) to 1.9 min (4×4×4 k-mesh) on 16 vCPUs (AMD EPYC), summing to 3.8 min.", "r²SCAN+SOC single point with band energies (15 atoms, 108 k-points, with a search for the band edges over many further k-points): 17 s on 16 vCPUs (AMD EPYC).", "HSE06+SOC single point with band energies, 3 runs (15 atoms, 50 k-points): from 3.1 min to 4.0 min (both of those: bands at 3 k-points) on 32 vCPUs (AMD EPYC), summing to 11 min.", "Together these used 8.2 vCPU-hours."]}}